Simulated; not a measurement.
{"formula": "KB21H18", "space_group": "C2", "property": "point defect", "of": {"defect": "B vacancy", "site": ["B", "4c", 0.2402, 0.1916, 0.3678]}, "method": {"name": "r²SCAN supercell at one k-point, searched from several starting structures in PBEsol, corrected for its size, and set against HSE06's band edges", "program": "VASP 6.6.1, with our DFT code for the band edges and the permittivity, and pydefect 0.10.1 for the correction"}, "notes": ["The remaining notes are on the crystal's structure and ground state.", "The gap in r²SCAN is typically 20 to 30% too narrow, by our tests."], "caution": "Some of these results are doubtful; see the notes after them.", "structure": {"cell": {"a": 12.555, "b": 7.132, "c": 16.903, "beta": 95.56}, "sites": [["K", "2a", 0, -0.03, 0], ["K", "2b", 0, 0.2034, 0.5], ["B", "4c", 0.0197, 0.7564, 0.7096], ["B", "4c", 0.0359, 0.7834, 0.6093], ["B", "4c", 0.0477, 0.5541, 0.6532], ["B", "4c", 0.0717, 0.6978, 0.8393], ["B", "4c", 0.0984, 0.9474, 0.6796], ["B", "4c", 0.1187, 0.5752, 0.75], ["B", "4c", 0.1231, 0.465, 0.8456], ["B", "4c", 0.1332, 0.6286, 0.5805], ["B", "4c", 0.1513, 0.8218, 0.7663], ["B", "4c", 0.1606, 0.6372, 0.9205], ["B", "4c", 0.1632, 0.0997, 0.1755], ["B", "4c", 0.164, 0.8659, 0.5963], ["B", "4c", 0.1764, 0.8574, 0.8714], ["B", "4c", 0.1863, 0.494, 0.6608], ["B", "4c", 0.2087, 0.3362, 0.1821], ["B", "4c", 0.2104, 0.218, 0.0921], ["B", "4c", 0.2363, 0.4323, 0.791], ["B", "4c", 0.2382, 0.8984, 0.6876], ["B", "4c", 0.2402, 0.1916, 0.3678], ["B", "4c", 0.2425, 0.9818, 0.108], ["B", "4c", 0.2478, 0.1609, 0.2632], ["H", "4c", 0.0192, 0.4369, 0.3597], ["H", "4c", 0.018, 0.7298, 0.15], ["H", "4c", 0.0425, 0.8267, 0.4316], ["H", "4c", 0.0656, 0.7806, 0.2692], ["H", "4c", 0.067, 0.1039, 0.6845], ["H", "4c", 0.0658, 0.3371, 0.8565], ["H", "4c", 0.071, 0.0657, 0.1788], ["H", "4c", 0.1246, 0.629, 0.983], ["H", "4c", 0.1292, 0.5558, 0.5168], ["H", "4c", 0.1576, 0.005, 0.9], ["H", "4c", 0.1495, 0.2735, 0.0388], ["H", "4c", 0.1489, 0.4618, 0.1866], ["H", "4c", 0.1575, 0.1683, 0.3954], ["H", "4c", 0.1835, 0.9703, 0.5445], ["H", "4c", 0.2057, 0.8576, 0.0672], ["H", "4c", 0.1979, 0.5192, 0.3059], ["H", "4c", 0.2153, 0.3404, 0.6489], ["H", "4c", 0.2415, 0.7826, 0.2313]], "relaxed_in": "r²SCAN", "starting_structure": "a measured one from the Crystallography Open Database"}, "values": {"host_band_gap_eV": 5.42, "stable_charges": [1, 0, -1], "transition_levels": [{"charges": "+1/0", "above_valence_band_eV": 1.01, "below_conduction_band_eV": 4.42}, {"charges": "0/-1", "above_valence_band_eV": 2.81, "below_conduction_band_eV": 2.62}], "formation_energy_with_fermi_level_at_valence_band_top_eV": {"+1": 0.63, "0": 1.64, "-1": 4.45}, "formation_energy_with_fermi_level_in_mid_gap_eV": 1.64, "growth_for_these_energies": {"chemical_potentials_from_elements_at_0_K_eV": {"B": 0.0}, "in_equilibrium_with": ["elemental B", "solid K₂B₁₂H₁₂ from the Materials Project"]}, "unpaired_electrons": {"+1": 0, "0": 1, "-1": 0}, "capture_of_a_carrier": {"charge_before": -1, "captures": "hole", "zero_phonon_line_eV": 2.81, "relaxation_energy_eV": 0.74, "mean_phonon_energy_meV": 82, "huang_rhys_factor": null, "classical_barrier_to_nonradiative_capture_eV": 1.43, "emission_peak_if_radiative_eV": 2.06, "emission_width_at_300_K_eV": 0.61}}, "ground_state": {"method": "r²SCAN", "program": "our DFT code", "energy_above_hull_meV_per_atom": 0, "magnetic_order": "none"}, "notes_on_the_results": {"notes": ["Charges from +3 to −1 were calculated, in a supercell of 240 atoms whose images lie 12.4 Å apart. There, at one mean-value k-point, away from Γ, VASP relaxed ten defect structures with PBEsol, and then, with r²SCAN, the best at each charge that the defect held. A relaxation stops, often at its first step in the second functional, once it is predicted to gain under 4 meV more in the first or 8 meV in the second, and that gain is counted. One that runs out of steps may have up to 50 meV left. The size correction (after Kumagai and Oba) uses a static permittivity of 3.7 to 6.0 by axis. Of three sites it is on the one that is lowest at a charge of +1, by 0.09 and 1.29 eV in PBEsol. Its other charges were started only there, and on another site its levels may differ. Of the 21 sites that B has, only three were calculated.", "Aligned by the mean electrostatic potential, HSE06's valence-band top lies 0.48 eV below r²SCAN's, and its conduction-band bottom 0.28 eV above r²SCAN's, whose gap is 4.67 eV with the supercell's settings. Unless it is said below, a deep level stays put while those edges move, so its depth changes by that edge's shift.", "At a charge of +1, one H atom nearby moves 1.8 Å, into the empty site, and then has 2 B at 1.33 Å. At a charge of 0, with one unpaired electron and 33% of the atoms' spin on one B, one B atom nearby moves 1.8 Å, into the empty site (so that the vacancy is then on that atom's site), and then has 2 H at 1.19 to 1.34 Å. At a charge of −1, one B atom nearby moves 1.8 Å, into the empty site (so that the vacancy is then on that atom's site), and then has 2 H at 1.19 to 1.32 Å.", "By these energies the crystal can't form from H₂ at 1000 K and 1 bar (−0.71 eV for H), so the growth that needs the least of that gas is taken, whether or not it is the best.", "At a charge of −1 the defect can capture a hole from the valence-band top, which frees 2.81 eV. The atoms then move, by 4.3 amu^½ Å in mass-weighted distance, and give 0.74 eV to phonons, so the emission peaks at 2.06 eV. Of that relaxation, 0.17 eV is the correction for the cell's size, mostly for the ions' polarisation beyond it. The motion and its forces are only those within the cell. By the forces that set off that motion, the phonons' mean energy is 82 meV, and so the Huang–Rhys factor is 9.0. That makes the band 0.58 eV wide at half its height in the cold, and 0.61 eV at 300 K. The two states' parabolas cross 1.4 eV up, which is the classical barrier to capture without light. Any error in HSE06's gap passes into these energies. Stiff modes rule the phonons' mean energy, and far softer ones the atoms' motion, so that Huang–Rhys factor can't be trusted. The hole is taken from its band's edge, though by this method it first traps itself in this crystal, by 0.53 eV, which would lower the zero-phonon line by as much. In our tests in GaN, this method's emission peaks were 0.15 to 0.9 eV too low.", "With the Fermi level less than 0.97 eV below the conduction-band bottom its energy is below zero, so it would form until it had pushed the Fermi level back.", "At a charge of 0 and −1 the vacancy has moved from the site that is named to a neighbouring one, which may be of another kind. Only the nearest neighbours are listed, so longer bonds may be left out. HSE06 often makes so wide a gap too narrow, by a few tenths of an eV or, in the widest, by over 2 eV, so levels may lie further from one edge or both than is given, and one just inside the true gap may be missed. The edges' error also passes into the formation energies of charged states, and of those with a shallow or localised carrier."], "on_the_method": {"known_error": "This sort of defect wasn't checked systematically, but donors' levels deeper than 0.1 eV were 0.4 eV from measured ones on average, and anion vacancies' 0.6 eV; formation energies were 0.5 eV off for Schottky and Frenkel pairs, nearly all in halides, and a like calculation of neutral oxygen vacancies was 0.8 eV off."}}, "run_times": {"this_property": ["Our DFT code, r²SCAN single point, 2 runs (80 atoms): 28 s (15 k-points) and 50 s (64 k-points) on 16 vCPUs (Intel Xeon).", "Our DFT code, HSE06 single point with band energies (80 atoms, 9 k-points, bands at 6 k-points): 7.2 min on 16 vCPUs (Intel Xeon).", "Our DFT code, r²SCAN single point with band energies (80 atoms, 30 k-points, bands at 4 k-points): 19 s on 16 vCPUs (Intel Xeon).", "Our DFT code, r²SCAN DFPT Γ-point phonons, permittivity and Born charges with their ground state (80 atoms, 15 k-points, further k-points of its own for the field's response): 6.6 min on 16 vCPUs (Intel Xeon).", "pydefect, finite-size charge corrections, 10 runs: 2 to 6 s each on 4 vCPUs (AMD EPYC), summing to 33 s.", "Its runs, timed or not, include those on the perfect crystal, and any on an element, but not those behind its hull of competing phases."]}}